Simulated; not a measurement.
{"formula": "C17H17NO4Zn", "space_group": "C2", "property": "relaxed structure and formation energy", "method": {"name": "r²SCAN+rVV10", "program": "dft", "known_error": "On molecular and organic crystals with hydrogen in our tests, none with a Hubbard U, it put 14 formation energies 0.1 eV per atom below their measured enthalpies, and made volumes 5% too small, on average. Its competing phases and elements may have used any of our builds. Put on one zero, their energies agreed within 0.13 meV per atom in nine of ten, but about one magnetic run in fifty ended in another state."}, "notes": ["The hull is built from a list of measured and predicted phases of these elements, in the same method. Most of those were relaxed by a learned potential and then loosely by DFT, which in a few left the potential's cell as it was.", "The formation energy leaves out zero-point energy, which matters with so much hydrogen, and in our tests those of compounds rich in N–H bonds lay 0.06 to 0.19 eV per atom below their measured enthalpies.", "An organic compound can lie far above the hull and still keep, since its bonds change only over high barriers.", "The groups are judged by their atoms' distances, and leave out bonds to metals.", "A label such as H1 counts that element's sites, in the structure's order.", "The formation energy is relative to N₂ molecules, H₂ molecules, hcp Zn, graphite and O₂ molecules.", "Our list of phases has no other structure of this formula, so none was compared.", "The gap in r²SCAN+rVV10 is typically 20 to 30% too narrow, by our tests."], "values": {"formation_energy_eV_per_atom": -0.276, "energy_above_hull_meV_per_atom": 150, "cohesive_energy_eV_per_atom": 4.99, "band_gap_eV": 3.91, "gap_is_direct": true, "least_direct_gap_eV": 3.91, "density_g_per_cm3": 1.58, "volume_Å3_per_atom": 9.59, "magnetic_order": "none", "covalent_groups_of_non_metals_per_formula_unit": {"C16H16NO2": 1, "CHO2": 1}, "dimensions_of_bonding": 2, "is_polar": true, "nearest_neighbours_Å": {"N–H": 1.02, "H–C": 1.08, "C–O": 1.26, "C–C": 1.39, "Zn–O": 1.99}, "neighbours": {"N": "1 H at 1.02 Å, 2 C at 1.46 and 1.47 Å (C–N–C 113°) and 1 Zn at 2.14 Å", "H1, H2, H3, H4, H5, H6, H7, H8, H9, H10, H11, H13, H14, H15, H16 and H17": "1 C at 1.08 to 1.10 Å", "H12": "1 N at 1.02 Å", "Zn": "4 O at 1.99 to 2.09 Å and 1 N at 2.14 Å [ZnO₄N square pyramid]", "C1, C2, C3, C4, C5, C6, C7, C8, C9 and C11": "1 H at 1.08 to 1.09 Å and 2 C at 1.39 to 1.40 Å (C–C–C 119 to 121°)", "C10 and C12": "3 C at 1.39 to 1.51 Å", "C13": "2 H at 1.09 and 1.10 Å (106° apart), 1 N at 1.47 Å and 1 C at 1.51 Å (N–C–C 116°)", "C14": "2 H at 1.09 Å (107° apart) and 2 C at 1.50 and 1.54 Å (C–C–C 111°)", "C15": "1 H at 1.10 Å, 1 N at 1.46 Å and 2 C at 1.52 and 1.54 Å", "C16": "2 O at 1.26 Å (124° apart) and 1 C at 1.52 Å", "C17": "1 H at 1.10 Å and 2 O at 1.26 Å (O–C–O 125°)", "O1, O2, O3 and O4": "1 C at 1.26 Å and 1 Zn at 1.99 to 2.09 Å (C–O–Zn 110 to 123°)"}, "lowest_mixture_of_other_formulas": [{"formula": "C", "share_of_atoms": 0.375}, {"formula": "CH4", "space_group": "I-43m", "share_of_atoms": 0.25, "formation_energy_eV_per_atom": -0.258, "structure_is_from": "the Materials Project"}, {"formula": "NH3·H2O", "space_group": "Pbca", "share_of_atoms": 0.175, "formation_energy_eV_per_atom": -0.675}, {"formula": "H2O", "space_group": "R-3", "share_of_atoms": 0.15, "formation_energy_eV_per_atom": -1.067, "structure_is_from": "the Materials Project"}, {"formula": "ZnO", "space_group": "P6_3mc", "share_of_atoms": 0.05, "formation_energy_eV_per_atom": -1.665, "structure_is_from": "the Materials Project"}], "energy_above_that_mixture_meV_per_atom": 150}, "structure": {"cell": {"a": 32.761, "b": 6.404, "c": 7.316, "beta": 90.54}, "sites": [["N", "4c", 0.1713, -0.0063, 0.1531], ["H", "4c", -0.0089, 0.7253, 0.2815], ["H", "4c", 0.0201, 0.0431, 0.1388], ["H", "4c", 0.0181, 0.3895, 0.7997], ["H", "4c", 0.0361, 0.064, 0.634], ["H", "4c", 0.038, 0.46, 0.4181], ["H", "4c", 0.072, 0.5922, 0.9595], ["H", "4c", 0.0937, 0.0997, 0.1354], ["H", "4c", 0.1065, 0.9314, 0.6452], ["H", "4c", 0.1123, 0.515, 0.4131], ["H", "4c", 0.1435, 0.4611, 0.9633], ["H", "4c", 0.1456, 0.813, 0.9369], ["H", "4c", 0.1568, 0.1338, 0.1605], ["H", "4c", 0.1623, 0.9002, 0.422], ["H", "4c", 0.17, 0.6964, 0.2669], ["H", "4c", 0.1818, 0.0299, 0.695], ["H", "4c", 0.1941, 0.2114, 0.8677], ["H", "4c", 0.2026, 0.5557, 0.514], ["Zn", "4c", 0.2328, 0.0557, 0.2352], ["C", "4c", 0.0239, 0.7485, 0.279], ["C", "4c", 0.0401, 0.927, 0.1997], ["C", "4c", 0.0494, 0.3346, 0.7994], ["C", "4c", 0.0501, 0.6005, 0.3557], ["C", "4c", 0.0593, 0.1509, 0.7083], ["C", "4c", 0.0821, 0.9585, 0.198], ["C", "4c", 0.0796, 0.4479, 0.8897], ["C", "4c", 0.0921, 0.6313, 0.3529], ["C", "4c", 0.0992, 0.0775, 0.7128], ["C", "4c", 0.1085, 0.8112, 0.2742], ["C", "4c", 0.1196, 0.3744, 0.8926], ["C", "4c", 0.1297, 0.187, 0.8067], ["C", "4c", 0.1541, 0.8453, 0.2847], ["C", "4c", 0.1716, 0.0945, 0.8252], ["C", "4c", 0.1718, 0.9145, 0.9654], ["C", "4c", 0.2106, 0.7873, 0.9394], ["C", "4c", 0.2212, 0.4267, 0.4618], ["O", "4c", 0.207, 0.3258, 0.3283], ["O", "4c", 0.2103, 0.6599, 0.8086], ["O", "4c", 0.2409, 0.8207, 0.0415], ["O", "4c", 0.2451, 0.8898, 0.4597]], "relaxed_in": "r²SCAN+rVV10", "before_relaxation": {"source": "a measured one from the Crystallography Open Database", "space_group": "C2", "cell": {"a": 33.228, "b": 6.647, "c": 7.424, "beta": 91.3}, "sites": [["N", "4c", 0.1737, 0, 0.1437], ["H", "4c", 0.0017, 0.727, 0.2477], ["H", "4c", 0.0256, 0.0249, 0.1446], ["H", "4c", 0.0284, 0.3855, 0.7656], ["H", "4c", 0.0413, 0.0729, 0.6404], ["H", "4c", 0.0452, 0.4915, 0.3659], ["H", "4c", 0.0794, 0.567, 0.8976], ["H", "4c", 0.0939, 0.0883, 0.1526], ["H", "4c", 0.1057, 0.9426, 0.6622], ["H", "4c", 0.1141, 0.5498, 0.369], ["H", "4c", 0.1432, 0.4354, 0.9193], ["H", "4c", 0.1506, 0.8264, 0.9462], ["H", "4c", 0.1597, 0.1086, 0.1397], ["H", "4c", 0.1615, 0.9251, 0.3976], ["H", "4c", 0.1698, 0.7387, 0.2757], ["H", "4c", 0.1801, 0.0226, 0.7039], ["H", "4c", 0.1913, 0.1846, 0.85], ["H", "4c", 0.2041, 0.5162, 0.5091], ["Zn", "4c", 0.2339, 0.0585, 0.2345], ["C", "4c", 0.0292, 0.7528, 0.2521], ["C", "4c", 0.0433, 0.9285, 0.1905], ["C", "4c", 0.0543, 0.3327, 0.7711], ["C", "4c", 0.0551, 0.6118, 0.321], ["C", "4c", 0.0618, 0.1455, 0.6977], ["C", "4c", 0.0844, 0.9661, 0.1956], ["C", "4c", 0.0845, 0.4399, 0.8512], ["C", "4c", 0.0964, 0.6475, 0.3246], ["C", "4c", 0.1004, 0.0684, 0.7113], ["C", "4c", 0.1112, 0.8283, 0.262], ["C", "4c", 0.1227, 0.3609, 0.8638], ["C", "4c", 0.1312, 0.1716, 0.7949], ["C", "4c", 0.156, 0.8672, 0.2796], ["C", "4c", 0.1722, 0.0799, 0.8178], ["C", "4c", 0.1738, 0.9157, 0.9625], ["C", "4c", 0.2123, 0.7951, 0.9396], ["C", "4c", 0.2204, 0.4118, 0.4701], ["O", "4c", 0.2072, 0.3093, 0.3431], ["O", "4c", 0.2121, 0.6706, 0.8117], ["O", "4c", 0.2419, 0.8288, 0.041], ["O", "4c", 0.2466, 0.8887, 0.4489]]}}, "measured": ["Measured at an unlisted temperature: a = 33.228 Å, b = 6.647 Å, c = 7.424 Å and β = 91.30° (Ying et al., Acta Crystallographica C, 2015; COD 2020005). The relaxed volume is 6.4% smaller. In the measured cell, the relaxed fractional coordinates put the farthest atom 0.55 Å from its measured place."], "notes_on_the_results": {"notes": ["DFT reaches this structure both by itself and after a learned potential has taken the relaxation's first steps. No distortion of lower symmetry was looked for, except any that an order of spins or orbitals brings, so the crystal may be unstable against one.", "Its volume ends 6% smaller than in the measured structure from which it began. The calculation leaves out thermal and zero-point expansion.", "The strongest bonds, judged by their lengths, form layers, and the shortest contact between those is H–H at 2.25 Å. Between atoms other than H it is C–C at 3.61 Å.", "No moments survive from a start with parallel spins.", "The band gap is direct, at the zone-boundary point k = (1, 0, 0). The valence bands are as high at Γ, to within 0.01 eV. Here k is in the reciprocal axes of the conventional cell."]}, "run_times": {"relaxation_and_ground_state": ["The learned potential PET-MAD, first guess at the structure, which DFT may not use (80 atoms): 1.7 min on 4 vCPUs (AMD EPYC).", "r²SCAN+rVV10 single point, 2 runs (80 atoms, 15 k-points, spin-polarised): 18 to 20 s each on 16 vCPUs (AMD EPYC).", "r²SCAN+rVV10 relaxation, 4 runs (80 atoms): from 22 s (9 k-points, 7 steps) to 59 s (15 k-points, 14 steps) on 16 vCPUs (AMD EPYC), summing to 2.4 min.", "r²SCAN+rVV10 single point with band energies, 2 runs (80 atoms, 20 k-points): 16 s (bands at 10 k-points) and 30 s (bands at 37 k-points) on 16 vCPUs (AMD EPYC).", "Together these used 67 vCPU-minutes."]}}